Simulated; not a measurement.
{"formula": "Ba4OS3", "space_group": "Pmm2", "property": "refractive index and optical absorption", "method": {"name": "r²SCAN+rVV10 by independent particles, moved to HSE06's gap, without excitons, local fields, phonons or spin–orbit coupling", "program": "dft", "known_error": "In our tests on 54 crystals with direct gaps over 1.2 eV, it missed the refractive index measured below the gap by 3% on average, while Abbe numbers were about a quarter too high, and absorption near the edge was often only half the measured."}, "notes": ["The onsets share the error of HSE06's gap. In our tests on 150 semiconductors to which it gave 1 to 4 eV, HSE06 missed the measured gap by 0.3 eV on average, and was up to about 1 eV too narrow in ionic ones.", "The remaining notes are on the crystal's structure and ground state.", "The gap in r²SCAN+rVV10 is typically 20 to 30% too narrow, by our tests."], "values": {"refractive_index_at_long_wavelengths": 2.08, "electronic_permittivity": 4.31, "refractive_index_at_589_nm": 2.17, "refractive_index_at_589_nm_by_polarisation": {"along a": 2.16, "along b": 2.17, "along c": 2.17}, "birefringence_at_long_wavelengths": 0.019, "birefringence_at_589_nm": 0.016, "abbe_number": 15, "onset_of_direct_absorption_at_1_per_μm_eV": 3.27, "onset_above_band_gap_eV": 0.18, "onset_of_direct_absorption_at_10_per_μm_eV": 3.69, "direct_absorption_at_589_nm_per_μm": 0, "efficiency_of_an_ideal_solar_cell_0.5_μm_thick_by_direct_absorption_percent": 2.6}, "structure": {"cell": {"a": 4.336, "b": 8.769, "c": 6.343}, "sites": [["Ba", "1a", 0, 0, 0], ["Ba", "1b", 0, 0.5, 0.0538], ["Ba", "2h", 0.5, 0.2233, 0.5493], ["O", "1a", 0, 0, 0.603], ["S", "1b", 0, 0.5, 0.5554], ["S", "2h", 0.5, 0.2456, 0.0562]], "relaxed_in": "r²SCAN+rVV10", "starting_structure": "a calculated one from the Open Quantum Materials Database"}, "ground_state": {"method": "r²SCAN+rVV10", "program": "dft", "energy_above_hull_meV_per_atom": 87, "magnetic_order": "none"}, "notes_on_the_results": {"notes": ["Every transition is moved up by 0.66 eV, which makes the least direct gap 3.09 eV, as in HSE06. That is also its band gap.", "The transition across r²SCAN+rVV10's least direct gap, at Γ, is weak: its Kane energy 2|p|²/m is 0.29 eV, as a mean over polarisations (0.86 along a, 0.00 along b and 0.00 along c). The first transition at that point whose mean Kane energy is 1 eV or more lies 0.17 eV higher.", "Some polarisation reaches 1 per μm at 3.18 eV, and at 3.56 eV all of them do, a spread of 0.38 eV. By axis, it is first reached at 3.18 eV along a, 3.29 eV along b and 3.56 eV along c.", "Up to 10 eV, the mean ε₂, smoothed by 0.1 eV, has a peak of 6.6 at 7.7 eV.", "Sunlight (AM1.5G) offers 1.4 mA/cm² above the band gap of 3.09 eV, of which a film 500 nm thick on a mirror, with no reflection at its front, absorbs 1.0. With only the radiative loss of a perfect absorber with that gap, a film's efficiency would be 2.6%.", "The remaining notes are on the crystal's structure and ground state.", "The crystal's relaxation began in space group Pm with 8 atoms in the primitive cell, and ended within 0.03 Å of the higher symmetry of space group Pmm2."]}, "run_times": {"this_property": ["HSE06 single point with band energies (8 atoms, 54 k-points, bands at 8 k-points): 31 s on 16 vCPUs (AMD EPYC).", "r²SCAN+rVV10 single point with independent-particle optics, 2 runs (8 atoms, 80 k-points): 28 s (1 k-point for the optics, 36 empty bands) and 6.6 min (63 empty bands, k·p interpolation between the k-points) on 4 vCPUs (AMD EPYC).", "Together these used 36 vCPU-minutes."]}}